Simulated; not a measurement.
{"formula": "BaCaBiH", "space_group": "P4/nmm", "property": "relaxed structure and formation energy", "method": {"name": "r²SCAN+rVV10", "program": "our DFT code"}, "notes": ["A learned potential took the relaxation's first steps, and DFT finished it. No distortion of lower symmetry was looked for, except any that an order of spins or orbitals brings, so the crystal may be unstable against one.", "The values with spin–orbit coupling rest on a further run, with no atom moved. All the others leave it out. In our tests on six compounds, our DFT code and VASP differed by 0.01 eV per atom on average in the coupling's effect on the formation energy.", "The hull is built from a list of measured and predicted phases of these elements, in the same method. Most of those were relaxed by a learned potential and then loosely by DFT, which in a few left the potential's cell as it was.", "Without spin–orbit coupling, which lowers free atoms of Tl, Pb, Bi and Po, the cohesive energy is too high.", "The formation energy leaves out zero-point energy, which matters with so much hydrogen.", "The formation energy is relative to bcc Ba, fcc Ca, rhombohedral Bi and H₂ molecules.", "Our list of phases has no other structure of this formula, so none was compared.", "Without spin–orbit coupling, the gap in r²SCAN+rVV10 of a compound of Pb, Bi or Po can be far wider than the real one, as it is in PbTe and Bi₂Te₃.", "With spin–orbit coupling a gap in r²SCAN+rVV10 is usually too narrow, so it needn't be nearer the real one than the gap without."], "structure": {"origin_choice": 2, "cell": {"a": 5.023, "c": 9.494}, "sites": [["Ba", "2c", 0.25, 0.25, 0.387], ["Ca", "2a", 0.75, 0.25, 0], ["Bi", "2c", 0.25, 0.25, 0.7946], ["H", "2b", 0.75, 0.25, 0.5]], "relaxed_in": "r²SCAN+rVV10", "before_relaxation": {"source": "a calculated one from the Alexandria database", "space_group": "P4/nmm", "origin_choice": 2, "cell": {"a": 5.049, "c": 9.673}, "sites": [["Ba", "2c", 0.25, 0.25, 0.386], ["Ca", "2a", 0.75, 0.25, 0], ["Bi", "2c", 0.25, 0.25, 0.7937], ["H", "2b", 0.75, 0.25, 0.5]]}}, "values": {"formation_energy_eV_per_atom": -0.931, "energy_above_hull_meV_per_atom": 77, "cohesive_energy_eV_per_atom": 3.26, "band_gap_eV": 1.27, "gap_is_direct": false, "least_direct_gap_eV": 1.3, "density_g_per_cm3": 5.37, "volume_Å3_per_atom": 29.94, "magnetic_order": "none", "formation_energy_with_spin_orbit_eV_per_atom": -0.918, "band_gap_with_spin_orbit_eV": 0.81, "least_direct_gap_with_spin_orbit_eV": 0.84, "dimensions_of_bonding": 3, "is_polar": false, "nearest_neighbours_Å": {"Ba–H": 2.73, "Ca–Bi": 3.18}, "neighbours": {"Ba": "4 H at 2.73 Å and 5 Bi (1 at 3.87 and 4 at 3.95 Å)", "Ca": "4 Bi at 3.18 Å and 4 Ca at 3.55 Å", "Bi": "4 Ca at 3.18 Å and 5 Ba (1 at 3.87 and 4 at 3.95 Å)", "H": "4 Ba at 2.73 Å"}, "lowest_mixture_of_other_formulas": [{"formula": "Ba2BiH", "space_group": "P4/nmm", "share_of_atoms": 0.5, "formation_energy_eV_per_atom": -1.051, "structure_is_from": "Alexandria"}, {"formula": "Ca2BiH", "space_group": "P4/nmm", "share_of_atoms": 0.5, "formation_energy_eV_per_atom": -0.964, "structure_is_by_analogy": true}], "energy_above_that_mixture_meV_per_atom": 77}, "notes_on_the_results": {"notes": ["Through its 4 H, Ba shares edges with 4 Ba, and corners with 4 Ba (Ba–H–Ba 134°). That count leaves out Ca and Bi.", "No moments survive from a start with parallel spins.", "The band gap is indirect, from Γ to M. The least direct gap lies at Γ."], "on_the_method": {"known_error": "On compounds with a large volume per atom in our tests, it missed measured formation enthalpies by 0.06 eV per atom and volumes by 1.7% on average. Its competing phases and elements may have used any of our builds. Put on one zero, their energies agreed within 0.13 meV per atom in nine of ten, but about one magnetic run in fifty ended in another state."}}, "run_times": {"relaxation_and_ground_state": ["The learned potential PET-MAD, first guess at the structure, which DFT may not use (8 atoms): 11 s on 4 vCPUs (AMD EPYC).", "Our DFT code, r²SCAN+rVV10 single point, 3 runs (8 atoms): from 8 s (36 k-points) to 16 s (192 k-points) on 4 vCPUs (Intel Xeon), summing to 37 s.", "Our DFT code, r²SCAN+rVV10 relaxation (8 atoms, 75 k-points, 6 steps): 18 s on 4 vCPUs (Intel Xeon).", "Our DFT code, r²SCAN+rVV10 single point with band energies, 3 runs (8 atoms, 75 k-points): from 10 s (bands at 13 k-points) to 17 s (bands at 43 k-points) on 4 vCPUs (Intel Xeon), summing to 38 s.", "Our DFT code, r²SCAN+rVV10+SOC single point with band energies, 2 runs (8 atoms, 36 k-points): 8 s (with a search for the band edges over many further k-points) and 9 s (bands at 11 k-points) on 16 vCPUs (Intel Xeon).", "Together these used 11 vCPU-minutes."]}}